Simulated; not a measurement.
{"formula": "ZrTiGa2", "space_group": "Pmmm", "property": "relaxed structure and formation energy", "method": {"name": "r²SCAN", "program": "dft", "known_error": "On alloys and other crystals with few anions or none in our tests, it missed measured formation enthalpies by 0.05 eV per atom and volumes by 1.5% on average. Its competing phases and elements may have used any of our builds. Put on one zero, their energies agreed within 0.13 meV per atom in nine of ten, but about one magnetic run in fifty ended in another state."}, "notes": ["A learned potential took the relaxation's first steps, and DFT finished it. No distortion of lower symmetry was looked for, except any that an order of spins or orbitals brings, so the crystal may be unstable against one.", "The hull is built from a list of measured and predicted phases of these elements, in the same method. Most of those were relaxed by a learned potential and then loosely by DFT, which in a few left the potential's cell as it was.", "In our tests the cohesive energies of 22 transition metals missed by 0.4 eV per atom on average, and a compound carries its elements' errors in proportion.", "The states at the Fermi level are averaged over about 0.1 eV.", "The formation energy is relative to ω-Zr (lower in r²SCAN than its usual form), ω-Ti (lower in r²SCAN than its usual form) and α-Ga.", "Our list of phases has no other structure of this formula, so none was compared."], "caution": "Some of these results are doubtful; see the notes after them.", "structure": {"cell": {"a": 2.919, "b": 3.969, "c": 5.915}, "sites": [["Zr", "1a", 0, 0, 0], ["Ti", "1c", 0, 0, 0.5], ["Ga", "2t", 0.5, 0.5, 0.2717]], "relaxed_in": "r²SCAN", "before_relaxation": {"source": "a calculated one from the Alexandria database", "space_group": "Pmmm", "cell": {"a": 2.942, "b": 3.959, "c": 5.957}, "sites": [["Zr", "1a", 0, 0, 0], ["Ti", "1c", 0, 0, 0.5], ["Ga", "2t", 0.5, 0.5, 0.2707]]}}, "values": {"formation_energy_eV_per_atom": -0.537, "energy_above_hull_meV_per_atom": 92, "cohesive_energy_eV_per_atom": 4.55, "band_gap_eV": 0.0, "states_at_fermi_level_per_eV_per_atom": 0.58, "unenhanced_sommerfeld_coefficient_mJ_per_K2_per_mol_of_atoms": 1.37, "density_g_per_cm3": 6.75, "volume_Å3_per_atom": 17.13, "magnetic_order": "antiferromagnetic", "kind_of_order_is_decided_in_this_method": true, "net_moment_μB_per_formula_unit": 0.0, "dimensions_of_bonding": 3, "is_polar": false, "nearest_neighbours_Å": {"Ga–Ga": 2.7, "Ti–Ga": 2.81, "Zr–Zr": 2.92}, "neighbours": {"Zr": "2 Zr at 2.92 Å, 8 Ga at 2.94 Å and 2 Ti at 2.96 Å [cuboctahedron]", "Ti": "8 Ga at 2.81 Å, 2 Ti at 2.92 Å and 2 Zr at 2.96 Å [cuboctahedron]", "Ga": "4 Ga (1 at 2.70, 2 at 2.92 and 1 at 3.21 Å), 4 Ti at 2.81 Å and 4 Zr at 2.94 Å [cuboctahedron]"}, "lowest_mixture_of_other_formulas": [{"formula": "Zr2Ti3Ga4", "space_group": "P2_1/c", "share_of_atoms": 0.614, "formation_energy_eV_per_atom": -0.619, "structure_is_by_analogy": true}, {"formula": "Zr2Ga3", "space_group": "Fdd2", "share_of_atoms": 0.227, "formation_energy_eV_per_atom": -0.686, "structure_is_from": "the Materials Project"}, {"formula": "ZrTi2Ga4", "space_group": "I4/mmm", "share_of_atoms": 0.159, "formation_energy_eV_per_atom": -0.584, "structure_is_from": "the Materials Project"}], "energy_above_that_mixture_meV_per_atom": 92}, "notes_on_the_results": {"notes": ["Only some starts reach its moments, and DFT often gives such a metal moments that the real one lacks, so this one's may not be real."]}, "run_times": {"relaxation_and_ground_state": ["The learned potential PET-MAD, first guess at the structure, which DFT may not use (4 atoms): 13 s on 4 vCPUs (Intel Xeon).", "r²SCAN single point, 18 runs: from 7 s (4 atoms, 480 k-points, light settings) to 47 s (8 atoms, 240 k-points, spin-polarised, light settings) on 4 vCPUs (Intel Xeon), summing to 6.0 min.", "r²SCAN single point (8 atoms, 1,536 k-points, spin-polarised): 58 s on 16 vCPUs (Intel Xeon).", "r²SCAN relaxation, 7 runs: from 9 s (4 atoms, 560 k-points, spin-polarised, 5 steps) to 69 s (8 atoms, 1,536 k-points, spin-polarised, 4 steps) on 16 vCPUs (Intel Xeon), summing to 2.9 min.", "r²SCAN single point with band energies (8 atoms, 1,536 k-points, bands at 282 k-points, spin-polarised): 70 s on 16 vCPUs (Intel Xeon).", "Together these used 1.8 vCPU-hours."]}}